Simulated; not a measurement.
{"formula": "TiAu4In", "space_group": "Pmmm", "property": "orbital make-up of the electronic states", "method": {"name": "r²SCAN, with Löwdin's projections of the states", "program": "our DFT code", "known_error": "In our tests on 61 crystals, our DFT code and VASP agreed within 0.05 eV on a centre and 1 point on a share nine times in ten, but another choice of orbitals often changes a share by 10 to 60% of itself, and typically moves a centre by 0.1 eV, or by 0.3 for an early metal's d and 0.7 for a metal's p."}, "notes": ["Our DFT code projects the states on free atoms' orbitals, made orthogonal by Löwdin's method, and our own script averages over energy, so counts and shares are approximate.", "A shell's centre is the mean energy of the middle 80% of its filled states, over all its element's atoms, and its marks are the means around their 10% and 90% points. Its count includes its share of the bonds, so a formally empty shell has one too.", "Energies are from the Fermi level, and states are counted down to −12 eV, or −17 for Ti 3d, In 5s and In 5p. A shell may have gaps between its marks, so its centre is a mean and needn't be a level. Weight in a distant band can pull a mark far out, and the centre too.", "Densities of states are of both spins, and are converged to about 5%, except beside narrow peaks and in dips. Those at the Fermi level are averaged over about 0.1 eV, so beside a steep edge they take in its tail.", "The rest of the states lies in shells that aren't named, such as most elements' outer s, or in no orbital, as between the atoms. Most metals' empty p shells aren't projected on, so their neighbours' counts and shares take in part of that weight.", "These states are calculated without spin–orbit coupling, which would split Au 5d and In 5p.", "The remaining notes are on the crystal's structure and ground state.", "r²SCAN can give a metal moments that are too large, or that the real one lacks, and can choose the wrong order."], "caution": "The crystal's structure or ground state is in some doubt; see the notes after the results.", "values": {"filled_shells": {"Ti 3d": {"electrons_per_atom": 2.9, "centre_eV": -1.98, "lower_mark_eV": -6.0, "upper_mark_eV": -0.2}, "Au 5d": {"electrons_per_atom": 9.6, "centre_eV": -4.95, "lower_mark_eV": -6.5, "upper_mark_eV": -3.3}, "In 5s": {"electrons_per_atom": 1.2, "centre_eV": -6.24, "lower_mark_eV": -9.6, "upper_mark_eV": -1.0}, "In 5p": {"electrons_per_atom": 2.3, "centre_eV": -4.49, "lower_mark_eV": -8.2, "upper_mark_eV": -0.9}}, "states_at_the_fermi_level_per_eV_per_atom": 0.45, "mean_states_per_eV_per_atom_in_ranges_from_the_fermi_level": {"−1.5 to 0 eV": 0.42, "−0.3 to 0 eV": 0.52, "0 to 0.3 eV": 0.42, "0 to 1.5 eV": 0.68}, "shares_at_the_fermi_level_percent": {"Ti 3d": 53, "Au 5d": 10, "In 5p": 7, "In 5s": 4, "the rest": 26}, "states_at_the_fermi_level_per_eV_per_atom_of_its_element": {"Ti 3d": 1.42, "Au 5d": 0.067, "In 5s": 0.11, "In 5p": 0.18}}, "structure": {"cell": {"a": 3.312, "b": 3.677, "c": 8.824}, "sites": [["Ti", "1a", 0, 0, 0], ["Au", "2q", 0, 0, 0.3262], ["Au", "2t", 0.5, 0.5, 0.1566], ["In", "1h", 0.5, 0.5, 0.5]], "relaxed_in": "r²SCAN", "starting_structure": "a calculated one from the Alexandria database"}, "ground_state": {"method": "r²SCAN", "program": "our DFT code", "energy_above_hull_meV_per_atom": 60, "magnetic_order": "ferromagnetic", "kind_of_order_is_decided_in_this_method": false}, "notes_on_the_results": {"notes": ["Within 1.5 eV of the Fermi level the density of states, per eV and atom and averaged over about 0.1 eV, is highest (1.09) at +1.30 eV. Within 1.5 eV of the Fermi level it is lowest (0.31) at the lower end of that range.", "The remaining notes are on the crystal's structure and ground state.", "The magnetic order is undecided, since the lowest states are too close to rank with confidence."]}, "run_times": {"this_property": ["Our DFT code, r²SCAN single point with density of states (6 atoms, 440 k-points, 2,880-point k-mesh for the density of states, spin-polarised): 28 s on 16 vCPUs (AMD EPYC)."]}}